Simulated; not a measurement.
{"formula": "Tl3PmSb2S6", "space_group": "C2/m", "property": "effective masses", "method": {"name": "r²SCAN+rVV10 without spin–orbit coupling or phonons, as the bare bands' conductivity masses, averaged over each edge's carriers at 300 K", "program": "Our DFT code and BoltzTraP2 26.3.1", "known_error": "We have no test with 4f electrons in the core, and in our tests against HSE06 with spin–orbit coupling, r²SCAN's mean masses were 8% off for the electrons of 12 semiconductors and 13% off for the holes of nine, which were mostly too light."}, "notes": ["A carrier's mass is the harmonic mean over directions.", "The distance to the next band is the least at one k-point, among the states within 0.1 eV of the edge.", "Spin–orbit coupling on its heavy atoms can change the masses markedly.", "Real 4f levels, which are left out, can lie within the gap, and then take the place of a band edge.", "Coordinates of k are in the reciprocal axes of the conventional cell.", "The remaining notes are on the crystal's structure and ground state.", "Pm is calculated as trivalent, with its 4f electrons held in the core, so their moment and levels are left out. Its PAW file is pslibrary's, regenerated with an added f projector that was set by agreement with VASP.", "Without spin–orbit coupling, a narrow gap in r²SCAN+rVV10 of a compound of Sb, Te, Hg or Tl can be too wide as well as too narrow.", "With spin–orbit coupling a gap in r²SCAN+rVV10 is usually too narrow, so it needn't be nearer the real one than the gap without.", "The ground state's values with spin–orbit coupling are our DFT code's without it, plus the changes that VASP finds in r²SCAN, since our DFT code can't add it with our PAW files that hold 4f electrons in the core."], "caution": "Some of these results are doubtful; see the notes after them.", "values": {"electron_mass_mₑ": 0.23, "electron_masses_by_direction_mₑ": {"along [10−1]": 0.13, "at 7° from [101]": 0.34, "along b": 0.37}, "electron_density_of_states_mass_mₑ": 0.25, "effective_density_of_conduction_states_at_300_K_per_cm3": 3.1e+18, "conduction_bottom_at": "zone-boundary point k = (0, 1, 0)", "distance_to_the_next_conduction_band_eV": 0.95, "hole_mass_mₑ": 0.99, "hole_masses_by_direction_mₑ": {"at 15° from a": 0.56, "at 15° from the normal to the ab plane": 1.4, "along b": 2.0}, "hole_density_of_states_mass_mₑ": 2.5, "effective_density_of_valence_states_at_300_K_per_cm3": 1e+20, "valence_top_at": "near k = (0, 0.33, 0)", "distance_to_the_next_valence_band_eV": 0.01}, "structure": {"cell": {"a": 7.009, "b": 12.125, "c": 7.721, "beta": 107.57}, "sites": [["Tl", "2a", 0, 0, 0], ["Tl", "4g", 0, 0.3357, 0], ["Pm", "2d", 0, 0.5, 0.5], ["Sb", "4h", 0, 0.1663, 0.5], ["S", "4i", 0.2271, 0, 0.7023], ["S", "8j", 0.2391, 0.3305, 0.7067]], "relaxed_in": "r²SCAN+rVV10", "starting_structure": "a calculated one from the Alexandria database"}, "ground_state": {"method": "r²SCAN+rVV10", "program": "our DFT code", "energy_above_hull_meV_per_atom": 28, "magnetic_order_without_4f_moments": "none"}, "notes_on_the_results": {"notes": ["HSE06 puts the valence top at Γ, so the holes' masses may differ from these.", "The remaining notes are on the crystal's structure and ground state.", "The ground state's band edges weren't searched for again with spin–orbit coupling, so its gap with that may be too wide."]}, "run_times": {"this_property": ["Our DFT code, r²SCAN+rVV10 single point with band energies, 6 runs (12 atoms, 30 k-points): from 8 s (bands at 55 k-points) to 27 s (bands at 261 k-points) on 16 vCPUs, summing to 1.9 min.", "Our DFT code, r²SCAN+rVV10 single point with band energies (12 atoms, 30 k-points, bands at 1 k-point): 4 s on 4 vCPUs (AMD EPYC).", "BoltzTraP2, band interpolation and Boltzmann transport (12 atoms, 3 bands, 720 irreducible k-points): 25 s on 4 vCPUs (Intel Xeon).", "Together these used 33 vCPU-minutes."]}}